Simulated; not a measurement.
{"formula": "Mn4AlGeC2", "space_group": "P-6m2", "property": "optical response and colour of a metal", "method": {"name": "r²SCAN", "program": "dft", "known_error": "In our tests on 21 metals, its reflectance near 633 nm missed the measured one by 4 percentage points in the median, but by 19 to 28 in copper, TiN and AuAl₂, and in an earlier test by 38 in VN."}, "notes": ["The spectrum is that of independent particles, without local fields or spin–orbit coupling. The free electrons' damping isn't calculated, but taken as 0.1 eV. The transitions between bands are smeared by 0.1 eV, and their lifetimes, which would smooth peaks and dips, are left out.", "A reflectance is a flat surface's at normal incidence, and the colour is that of its mirror reflection in daylight. They and ε are means over polarisations. The film is free-standing and has that mean ε, and the sunlight is AM1.5G. The sphere is far smaller than the wavelength, and a value for a range is a mean over photon energy.", "These are the figures of the magnetic order that is given, and can change much with that order. The plasma energy and colour can be far off if the moments are false.", "The lowest plasmon is taken as the first energy at which ε₁ rises through zero with an ε₂ under 2, or under 5 if that zero is sharp. The strongest peak of energy loss can lie far higher. Over 8 eV ε₁ often grazes zero, so the plasmon can be many eV wide, and another zero could have counted. Its energy hasn't been tested against measurement.", "The remaining notes are on the crystal's structure and ground state.", "r²SCAN can give a metal moments that are too large, or that the real one lacks, and can choose the wrong order."], "structure": {"cell": {"a": 2.874, "c": 12.496}, "sites": [["Mn", "2g", 0, 0, 0.3416], ["Mn", "2h", "1/3", "2/3", 0.1681], ["Al", "1a", 0, 0, 0], ["Ge", "1d", "1/3", "2/3", 0.5], ["C", "2i", "2/3", "1/3", 0.2529]], "relaxed_in": "r²SCAN", "starting_structure": "a calculated one, made by putting other elements into a structure from the Materials Project or the Crystallography Open Database and relaxing it with the learned potential PET-OMat"}, "values": {"unscreened_plasma_energy_of_free_electrons_eV": 2.84, "least_unscreened_plasma_energy_over_polarisations_eV": 2.25, "polarisation_of_plasmon_and_onset": "across c", "lowest_plasmon_eV": 13.61, "interband_onset_eV": null, "reflectance_percent": {"450 nm": 48, "550 nm": 54, "633 nm": 59, "650 nm": 58}, "permittivity_at_633_nm": {"ε1": 4.1, "ε2": 31}, "interband_ε2": {"0.5 eV": 37, "0.75 eV": 30, "1 eV": 34, "1.25 eV": 21, "1.5 eV": 21, "2 eV": 28, "3 eV": 16, "5 eV": 13}, "colour_CIELAB": {"L*": 78, "a*": 1, "b*": 6, "C*": 6}, "sunlight_absorbed_by_an_opaque_piece_percent": 46, "daylight_through_a_10_nm_film_percent": 20, "width_of_hyperbolic_range_eV": 0.0, "absorption_of_a_small_sphere_in_water_um2_per_um3": {"400 to 700 nm": 12, "700 to 1350 nm": 3.6}, "mean_interband_ε2_from_800_to_2500_nm": 28}, "ground_state": {"method": "r²SCAN", "program": "dft", "energy_above_hull_meV_per_atom": 56, "magnetic_order": "antiferromagnetic"}, "notes_on_the_results": {"notes": ["The free electrons' plasma energy is 2.84 eV (3.1 across c and 2.3 along c). The plasmon is given for light polarised across c, where the crystal conducts best. That polarisation's ε₁ first rises through zero at 0.51 eV, but with an ε₂ of 45 that is too damped to count as a plasmon. The lowest zero that is sharp, or has little loss, is the plasmon at 13.61 eV.", "Up to 8 eV, the mean ε₂ of the transitions between bands has local peaks of 32 at 1.8 eV and 16 at 4.1 eV. For light polarised across c, the ε₂ of the transitions between bands is already over 1 at 0.3 eV, the lowest energy that is looked at, so no onset is given. A clear window, in which it stays under 1 just above the plasmon, is looked for only where the plasmon lies under 5 eV.", "At 633 nm, depending on the polarisation, it reflects 60% across c and 55% along c, a contrast of 5 points.", "The absorption of a small sphere of it in water has no strong, clear peak between 0.5 and 5 eV, but rises to 40 μm² per μm³ by 5 eV. The sphere's plasmon needs ε₁ near −3.5 and a small ε₂.", "From 4.16 eV to 4.83 eV, ε₁ is negative for one polarisation and positive for another, and that is the widest of several such stretches. But to count as hyperbolic it has to be larger in size than ε₂ in both, and no such range is 0.05 eV wide. Within that stretch it comes nearest at 4.32 eV, where ε is −2.0 + 14i across c and 4.2 + 16i along c."]}, "run_times": {"this_property": ["r²SCAN single point with independent-particle optics (8 atoms, 1,156 k-points, 93 bands, k·p interpolation between the k-points, spin-polarised): 52 s on 16 vCPUs (AMD EPYC)."]}}